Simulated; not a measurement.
{"formula": "Y2CrS4", "space_group": "Pca2_1", "property": "relaxed structure and formation energy", "method": {"name": "r²SCAN", "program": "dft", "known_error": "On compounds other than oxides and halides in our tests, it missed measured formation enthalpies by 0.06 eV per atom and volumes by 1.6% on average. Its competing phases and elements may have used one too. Put on one zero, their energies agreed within 0.13 meV per atom in nine of ten, but about one magnetic run in fifty ended in another state."}, "notes": ["A learned potential took the relaxation's first steps, and DFT finished it. No distortion of lower symmetry was looked for, except any that an order of spins or orbitals brings, so the crystal may be unstable against one.", "The hull is built from a list of measured and predicted phases of these elements, in the same method. Most of those were relaxed by a learned potential and then loosely by DFT, which in a few left the potential's cell as it was.", "In our tests the cohesive energies of 22 transition metals missed by 0.4 eV per atom on average, and a compound carries its elements' errors in proportion.", "A label such as Y1 counts that element's sites, in the structure's order.", "Our list of phases has no other structure of this formula, so none was compared.", "r²SCAN can choose the wrong magnetic order, or give one to a crystal that really has none.", "r²SCAN puts the magnetic metals Cr, Fe and Co too low in energy beside many of their compounds, so this crystal's energy above the hull may be too high."], "caution": "Some of these results are doubtful; see the notes after them.", "structure": {"cell": {"a": 12.625, "b": 7.542, "c": 12.552}, "sites": [["Y", "4a", 0.1083, 0.112, 0], ["Y", "4a", 0.1277, 0.6136, 0.3606], ["Y", "4a", 0.1359, 0.3628, 0.6917], ["Y", "4a", 0.135, 0.863, 0.6953], ["Cr", "4a", 0.1113, 0.6124, 0.9922], ["Cr", "4a", 0.127, 0.1148, 0.3643], ["S", "4a", 0.0083, 0.1145, 0.8078], ["S", "4a", 0.0265, 0.6129, 0.5548], ["S", "4a", 0.0288, 0.6155, 0.8173], ["S", "4a", 0.0524, 0.1149, 0.5466], ["S", "4a", 0.2086, 0.1115, 0.189], ["S", "4a", 0.2108, 0.6137, 0.1623], ["S", "4a", 0.2251, 0.8505, 0.9157], ["S", "4a", 0.2408, 0.3476, 0.9084]], "relaxed_in": "r²SCAN", "before_relaxation": {"source": "a calculated one from the Materials Project", "space_group": "Pca2_1", "cell": {"a": 12.584, "b": 7.521, "c": 12.587}, "sites": [["Y", "4a", 0.1087, 0.1132, 0], ["Y", "4a", 0.1263, 0.6149, 0.3602], ["Y", "4a", 0.1346, 0.3687, 0.6926], ["Y", "4a", 0.1351, 0.8685, 0.6935], ["Cr", "4a", 0.1123, 0.6159, 0.9921], ["Cr", "4a", 0.1261, 0.1194, 0.364], ["S", "4a", 0.0092, 0.115, 0.807], ["S", "4a", 0.0264, 0.614, 0.5558], ["S", "4a", 0.0273, 0.626, 0.8193], ["S", "4a", 0.0494, 0.124, 0.5451], ["S", "4a", 0.2081, 0.1179, 0.19], ["S", "4a", 0.2098, 0.6179, 0.1618], ["S", "4a", 0.2301, 0.8591, 0.9149], ["S", "4a", 0.2376, 0.3564, 0.9094]]}}, "values": {"formation_energy_eV_per_atom": -1.948, "energy_above_hull_meV_per_atom": 28, "cohesive_energy_eV_per_atom": 5.31, "band_gap_eV": 0.37, "gap_is_direct": true, "least_direct_gap_eV": 0.37, "density_g_per_cm3": 3.98, "volume_Å3_per_atom": 21.34, "magnetic_order": "antiferromagnetic", "kind_of_order_is_decided_in_this_method": true, "net_moment_μB_per_formula_unit": 0.0, "dimensions_of_bonding": 3, "is_polar": true, "nearest_neighbours_Å": {"Cr–S": 2.43, "Y–S": 2.67}, "neighbours": {"Y1 and Y2": "6 S at 2.67 to 2.77 Å [YS₆ octahedron, angles 81 to 99°]", "Y3 and Y4": "7 S at 2.72 to 3.03 Å", "Cr1 and Cr2": "6 S at 2.43 to 2.99 Å [CrS₆ octahedron, uneven bonds, angles 84 to 99°]", "S1 and S2": "1 Cr at 2.53 to 2.56 Å and 4 Y at 2.72 to 2.92 Å", "S3 and S4": "2 Cr (1 at 2.43 to 2.47 and 1 at 2.89 to 2.99 Å) and 3 Y at 2.68 to 2.86 Å", "S5 and S6": "1 Cr at 2.43 to 2.48 Å and 3 Y at 2.69 to 2.74 Å", "S7": "2 Cr at 2.49 and 2.81 Å and 3 Y (1 at 2.67, 1 at 2.68 and 1 at 2.99 Å)", "S8": "2 Cr at 2.48 and 2.79 Å and 3 Y (1 at 2.67, 1 at 2.70 and 1 at 3.03 Å)"}, "shortest_distances_of_other_pairs_Å": {"Y–Cr": 3.69, "Y–Y": 3.77, "Cr–Cr": 3.98}, "lowest_mixture_of_other_formulas": [{"formula": "Y2S3", "space_group": "Ia-3", "share_of_atoms": 0.714, "formation_energy_eV_per_atom": -2.408, "structure_is_by_analogy": true}, {"formula": "Cr5S6", "space_group": "P-31c", "share_of_atoms": 0.262, "formation_energy_eV_per_atom": -0.976, "structure_is_from": "the Materials Project"}, {"formula": "Cr", "share_of_atoms": 0.024}], "energy_above_that_mixture_meV_per_atom": 28}, "measured": ["Measured on CrY2S4 (orthorhombic): density 4.03 g/cm³ (X-ray density)."], "notes_on_the_results": {"notes": ["Through their 6 S, Y1 and Y2 each share edges with 4 Y and 4 Cr, and corners with 6 Y (Y–S–Y 108 to 168°) and 1 Cr. Through their 7 S, Y3 and Y4 each share faces with 2 Y, edges with 3 Y and 3 Cr, and corners with 4 Y and 4 Cr. Through its 6 S, each Cr shares edges with 7 Y and 1 Cr, and corners with 5 Y and 2 Cr (Cr–S–Cr 170°).", "The formation energy is relative to hcp Y (ferromagnetic in r²SCAN, unlike the real metal; the moments lower that metal by about 40 meV per Y atom), antiferromagnetic bcc Cr and orthorhombic S₈.", "The Y₂S₃ in the mixture lies 9 meV per atom below a measured form, which is in space group P2_1/m (COD 4030479).", "The relaxed crystal is itself among the listed phases, one from the Materials Project, and the Materials Project or the COD lists a sample in its space group.", "The band gap is direct, at Γ.", "Without a U, the gap in r²SCAN of a compound with moments on an open d shell can be several times too narrow."]}, "run_times": {"relaxation_and_ground_state": ["The learned potential PET-OMat, first guess at the structure, which DFT may not use (56 atoms): 11 s on 4 vCPUs (AMD EPYC).", "r²SCAN single point, 57 runs (spin-polarised): from 37 s (56 atoms, 12 k-points) to 7.3 min (56 atoms, 54 k-points, light settings) on 16 vCPUs, summing to 2.6 h.", "r²SCAN relaxation (56 atoms, 45 k-points, spin-polarised, 6 steps): 4.2 min on 16 vCPUs (AMD EPYC).", "r²SCAN single point with band energies, 2 runs (56 atoms, 45 k-points, spin-polarised): 2.0 min (bands at 5 k-points) and 5.2 min (bands at 68 k-points) on 16 vCPUs (AMD EPYC).", "Together these used 45 vCPU-hours."]}}